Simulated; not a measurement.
{"formula": "ZrCoNi2", "space_group": "P4/mmm", "property": "optical response and colour of a metal", "method": {"name": "r²SCAN", "program": "dft", "known_error": "In our tests on 21 metals, its reflectance near 633 nm missed the measured one by 4 percentage points in the median, but by 19 to 28 in copper, TiN and AuAl₂, and in an earlier test by 38 in VN."}, "notes": ["The spectrum is that of independent particles, without local fields or spin–orbit coupling. The free electrons' damping isn't calculated, but taken as 0.1 eV. The transitions between bands are smeared by 0.1 eV, and their lifetimes, which would smooth peaks and dips, are left out.", "A reflectance is a flat surface's at normal incidence, and the colour is that of its mirror reflection in daylight. They and ε are means over polarisations. The film is free-standing and has that mean ε, and the sunlight is AM1.5G. The sphere is far smaller than the wavelength, and a value for a range is a mean over photon energy.", "These are the figures of the magnetic order that is given, and can change much with that order. The plasma energy and colour can be far off if the moments are false.", "The lowest plasmon is taken as the first energy at which ε₁ rises through zero with an ε₂ under 2, or under 5 if that zero is sharp. The strongest peak of energy loss can lie far higher. Over 8 eV ε₁ often grazes zero, so the plasmon can be many eV wide, and another zero could have counted. Its energy hasn't been tested against measurement.", "The remaining notes are on the crystal's structure and ground state.", "r²SCAN puts the magnetic metals Cr, Fe and Co too low in energy beside many of their compounds, so one that has been made can seem unstable, most of all where that element is among its competing phases.", "r²SCAN can give a metal moments that are too large, or that the real one lacks, and can choose the wrong order."], "structure": {"cell": {"a": 3.677, "c": 3.787}, "sites": [["Zr", "1a", 0, 0, 0], ["Co", "1c", 0.5, 0.5, 0], ["Ni", "2e", 0, 0.5, 0.5]], "relaxed_in": "r²SCAN", "starting_structure": "a calculated one from the Alexandria database"}, "values": {"unscreened_plasma_energy_of_free_electrons_eV": 3.64, "least_unscreened_plasma_energy_over_polarisations_eV": 3.5, "polarisation_of_plasmon_and_onset": "along c", "lowest_plasmon_eV": 15.14, "interband_onset_eV": null, "reflectance_percent": {"450 nm": 60, "550 nm": 67, "633 nm": 64, "650 nm": 63}, "permittivity_at_633_nm": {"ε1": 22, "ε2": 50}, "interband_ε2": {"0.5 eV": 25, "0.75 eV": 21, "1 eV": 20, "1.25 eV": 23, "1.5 eV": 24, "2 eV": 51, "3 eV": 25, "5 eV": 7.7}, "colour_CIELAB": {"L*": 85, "a*": -4, "b*": 4, "C*": 6}, "sunlight_absorbed_by_an_opaque_piece_percent": 41, "daylight_through_a_10_nm_film_percent": 8, "width_of_hyperbolic_range_eV": 0.0, "absorption_of_a_small_sphere_in_water_um2_per_um3": {"400 to 700 nm": 7.8, "700 to 1350 nm": 2.4}, "mean_interband_ε2_from_800_to_2500_nm": 23}, "ground_state": {"method": "r²SCAN", "program": "dft", "energy_above_hull_meV_per_atom": 103, "magnetic_order": "ferromagnetic"}, "notes_on_the_results": {"notes": ["The free electrons' plasma energy is 3.64 eV (3.5 across c and 3.9 along c). The plasmon is given for light polarised along c, where the crystal conducts best. That polarisation's ε₁ first rises through zero at 0.74 eV, but with an ε₂ of 25 that is too damped to count as a plasmon. The lowest zero that is sharp, or has little loss, is the plasmon at 15.14 eV.", "Up to 8 eV, the mean ε₂ of the transitions between bands has a local peak of 50 at 2.1 eV. For light polarised along c, the ε₂ of the transitions between bands is already over 1 at 0.3 eV, the lowest energy that is looked at, so no onset is given. A clear window, in which it stays under 1 just above the plasmon, is looked for only where the plasmon lies under 5 eV.", "The absorption of a small sphere of it in water has no strong, clear peak between 0.5 and 5 eV, but rises to 65 μm² per μm³ by 5 eV. The sphere's plasmon needs ε₁ near −3.5 and a small ε₂.", "From 2.74 eV to 3.06 eV, ε₁ is negative for one polarisation and positive for another, and that is the widest of several such stretches. But to count as hyperbolic it has to be larger in size than ε₂ in both, and no such range is 0.05 eV wide. Within that stretch it comes nearest at 2.92 eV, where ε is −6.7 + 25i across c and 1.8 + 23i along c."]}, "run_times": {"this_property": ["r²SCAN single point with independent-particle optics (4 atoms, 3,888 k-points, 972-point k-mesh for the optics, 70 bands, k·p interpolation between the k-points, spin-polarised): 2.2 min on 4 vCPUs (Intel Xeon)."]}}